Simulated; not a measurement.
{"formula": "Sm3Ga5O12", "space_group": "Ia-3d", "property": "relaxed structure and formation energy", "method": {"name": "r²SCAN", "program": "our DFT code", "known_error": "On compounds of trivalent lanthanides with 4f in the core in our tests, it missed measured volumes by 1.5% and five formation enthalpies by 0.1 eV per atom on average. Its competing phases and elements may have used any of our builds. Put on one zero, their energies agreed within 0.13 meV per atom in nine of ten, but about one magnetic run in fifty ended in another state."}, "notes": ["A learned potential took the relaxation's first steps, and DFT finished it. No distortion of lower symmetry was looked for, except any that an order of spins or orbitals brings, so the crystal may be unstable against one.", "The hull is built from a list of measured and predicted phases of these elements, in the same method. Most of those were relaxed by a learned potential and then loosely by DFT, which in a few left the potential's cell as it was.", "A label such as Ga1 counts that element's sites, in the structure's order.", "The formation energy is relative to rhombohedral Sm, α-Ga and O₂ molecules.", "Our list of phases has no other structure of this formula, so none was compared.", "Sm is calculated as trivalent, with its 4f electrons held in the core, so their moment and levels are left out. Its PAW file is pslibrary's, regenerated with an added f projector that was set by agreement with VASP.", "Holding 4f in the core leaves false steps in formation energy from one lanthanide to the next. In our tests against measurement, and relative to La₂O₃, the sesquioxides in plain r²SCAN are bound too weakly by 0.4 eV for each Pr, 0.25 for Nd and 0.1 for Sm, and too strongly by up to 0.1 for Tb to Er and 0.2 for Tm. Gd's and Lu's, with 4f in the valence, are 0.15 and 0.2 too weak on that scale. The steps are smaller in alloys. The energy above the hull mostly cancels these steps. A frozen 4f shell overstates the lanthanides' contraction. In our r²SCAN tests against measured cells, insulators' volumes were typically 2% too large with Pr or Nd and 1 to 2% too small with Dy to Tm, against 0.5% too large with Y, La or Lu. Sm's empty 4f level may really lie below the conduction band, and narrow the gap.", "The gap in r²SCAN is usually too narrow, unless a real 4f level lies inside it."], "values": {"formation_energy_eV_per_atom": -2.786, "energy_above_hull_meV_per_atom": 0, "band_gap_eV": 4.02, "gap_is_direct": true, "least_direct_gap_eV": 4.02, "density_g_per_cm3": 6.86, "volume_Å3_per_atom": 12.0, "magnetic_order_without_4f_moments": "none", "dimensions_of_bonding": 3, "is_polar": false, "nearest_neighbours_Å": {"Ga–O": 1.85, "Sm–O": 2.39}, "neighbours": {"Sm": "8 O (4 at 2.39 and 4 at 2.49 Å)", "Ga1": "6 O at 2.00 Å [GaO₆ octahedron, angles 86 to 94°]", "Ga2": "4 O at 1.85 Å [GaO₄ tetrahedron, angles 100 to 114°]", "O": "2 Ga at 1.85 and 2.00 Å (129° apart) and 2 Sm at 2.39 and 2.49 Å"}, "shortest_distances_of_other_pairs_Å": {"Sm–Ga": 3.11, "Ga–Ga": 3.47, "Sm–Sm": 3.81}, "lowest_mixture_of_other_formulas": [{"formula": "SmGaO3", "space_group": "Pnma", "share_of_atoms": 0.75, "formation_energy_eV_per_atom": -2.967, "structure_is_by_analogy": true}, {"formula": "Ga2O3", "space_group": "C2/m", "share_of_atoms": 0.25, "formation_energy_eV_per_atom": -2.087, "structure_is_from": "the Materials Project"}], "energy_above_that_mixture_meV_per_atom": -39}, "measured": ["Measured: density 6.857 g/cm³ (garnet, cubic, 293 K, X-ray)."], "structure": {"cell": {"a": 12.428}, "sites": [["Sm", "24c", 0.125, 0, 0.25], ["Ga", "16a", 0, 0, 0], ["Ga", "24d", 0.375, 0, 0.25], ["O", "96h", 0.0293, 0.0533, 0.6489]], "relaxed_in": "r²SCAN", "before_relaxation": {"source": "a calculated one from the Materials Project", "space_group": "Ia-3d", "cell": {"a": 12.444}, "sites": [["Sm", "24c", 0.125, 0, 0.25], ["Ga", "16a", 0, 0, 0], ["Ga", "24d", 0.375, 0, 0.25], ["O", "96h", 0.0292, 0.0537, 0.6489]]}}, "notes_on_the_results": {"notes": ["Through its 8 O, Sm shares edges with 4 Sm and 6 Ga, and corners with 4 Ga. Through its 6 O, Ga1 shares edges with 6 Sm, and corners with 6 Ga (Ga–O–Ga 129°). Through its 4 O, Ga2 shares edges with 2 Sm, and corners with 4 Sm and 4 Ga (Ga–O–Ga 129°).", "The relaxed crystal is itself among the listed phases, one from the Materials Project, and the Materials Project or the COD lists a sample in its space group.", "No moments survive from a start with parallel spins.", "The band gap is direct, at Γ."]}, "run_times": {"relaxation_and_ground_state": ["The learned potential PET-OMat, first guess at the structure, which DFT may not use (80 atoms): 11 s on 4 vCPUs (AMD EPYC).", "Our DFT code, r²SCAN single point, 2 runs (80 atoms): 32 s (3×3×3 k-mesh, spin-polarised) and 33 s (4×4×4 k-mesh) on 4 vCPUs.", "Our DFT code, r²SCAN relaxation (80 atoms, 3×3×3 k-mesh, 5 steps): 41 s on 4 vCPUs (Intel Xeon 6975P-C).", "Our DFT code, r²SCAN single point with band energies, 2 runs (80 atoms, 3×3×3 k-mesh): 23 s (bands at 2 k-points) and 54 s (bands at 8 k-points) on 4 vCPUs.", "Together these used 13 vCPU-minutes."]}}